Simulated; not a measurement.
{"formula": "Sr2NiRhGe2", "space_group": "Ibam", "property": "relaxed structure and formation energy", "method": {"name": "r²SCAN+rVV10", "program": "dft", "known_error": "On layered crystals in our tests, it missed measured formation enthalpies by 0.08 eV per atom and volumes by 1.9% on average. Its competing phases and elements may have used any of our builds. Put on one zero, their energies agreed within 0.13 meV per atom in nine of ten, but about one magnetic run in fifty ended in another state."}, "notes": ["A learned potential took the relaxation's first steps, and DFT finished it. No distortion of lower symmetry was looked for, except any that an order of spins or orbitals brings, so the crystal may be unstable against one.", "The hull is built from a list of measured and predicted phases of these elements, in the same method. Most of those were relaxed by a learned potential and then loosely by DFT, which in a few left the potential's cell as it was.", "In our tests the cohesive energies of 22 transition metals missed by 0.4 eV per atom on average, and a compound carries its elements' errors in proportion.", "The states at the Fermi level are averaged over about 0.1 eV.", "Our list of phases has no other structure of this formula, so none was compared."], "caution": "Some of these results are doubtful; see the notes after them.", "structure": {"cell": {"a": 5.652, "b": 17.625, "c": 5.815}, "sites": [["Sr", "8j", 0.2477, 0.3472, 0], ["Ni", "4a", 0, 0, 0.25], ["Rh", "4b", 0.5, 0, 0.25], ["Ge", "8j", 0.2385, 0.0735, 0]], "relaxed_in": "r²SCAN+rVV10", "before_relaxation": {"source": "a calculated one from the Alexandria database", "space_group": "Ibam", "cell": {"a": 5.791, "b": 17.113, "c": 5.923}, "sites": [["Sr", "8j", 0.2482, 0.3456, 0], ["Ni", "4a", 0, 0, 0.25], ["Rh", "4b", 0.5, 0, 0.25], ["Ge", "8j", 0.2379, 0.0763, 0]]}}, "values": {"formation_energy_eV_per_atom": -0.611, "energy_above_hull_meV_per_atom": 48, "cohesive_energy_eV_per_atom": 4.4, "band_gap_eV": 0.0, "states_at_fermi_level_per_eV_per_atom": 0.47, "unenhanced_sommerfeld_coefficient_mJ_per_K2_per_mol_of_atoms": 1.1, "density_g_per_cm3": 5.53, "volume_Å3_per_atom": 24.14, "magnetic_order": "none", "dimensions_of_bonding": 2, "is_polar": false, "nearest_neighbours_Å": {"Ni–Ge": 2.37, "Rh–Ge": 2.44, "Sr–Ge": 3.11}, "neighbours": {"Sr": "4 Ge (1 at 3.11, 1 at 3.20 and 2 at 3.23 Å), 2 Rh at 3.37 Å, 2 Ni at 3.38 Å and 4 Sr (2 at 4.04 and 2 at 4.07 Å) [1 more Ge at 3.99 Å]", "Ni": "4 Ge at 2.37 Å, 2 Rh at 2.83 Å, 2 Ni at 2.91 Å and 4 Sr at 3.38 Å", "Rh": "4 Ge at 2.44 Å, 2 Ni at 2.83 Å, 2 Rh at 2.91 Å and 4 Sr at 3.37 Å", "Ge": "2 Ni at 2.37 Å, 2 Rh at 2.44 Å and 4 Sr (1 at 3.11, 1 at 3.20 and 2 at 3.23 Å)"}, "shortest_distances_of_other_pairs_Å": {"Ge–Ge": 3.74}, "lowest_mixture_of_other_formulas": [{"formula": "SrRh2Ge2", "space_group": "I4/mmm", "share_of_atoms": 0.417, "formation_energy_eV_per_atom": -0.853, "structure_is_from": "the Materials Project"}, {"formula": "Sr2Ge", "space_group": "Pnma", "share_of_atoms": 0.25, "formation_energy_eV_per_atom": -0.665, "structure_is_from": "the Materials Project"}, {"formula": "SrNiGe", "space_group": "Pnma", "share_of_atoms": 0.25, "formation_energy_eV_per_atom": -0.551, "structure_is_from": "the Materials Project"}, {"formula": "Ni", "share_of_atoms": 0.083}], "energy_above_that_mixture_meV_per_atom": 48}, "notes_on_the_results": {"notes": ["The strongest bonds, judged by their lengths, form layers, and the shortest contact between those is Sr–Sr at 4.44 Å.", "The formation energy is relative to fcc Sr (ferromagnetic in r²SCAN+rVV10, unlike the real metal; the moments lower that metal by about 8 meV per Sr atom), ferromagnetic fcc Ni, fcc Rh and diamond Ge.", "No lower state came from starting with parallel or opposed spins. The first, coarse run had moments, which died in the relaxation.", "The Sr–Sr contact of 4.44 Å isn't counted as a bond, but is at most 5% longer than the bonds in Sr metal, so the crystal's bonding may well be three-dimensional after all."]}, "run_times": {"relaxation_and_ground_state": ["The learned potential PET-OMat, first guess at the structure, which DFT may not use (12 atoms): 8 s on 4 vCPUs (Intel Xeon).", "r²SCAN+rVV10 single point, 3 runs (12 atoms): from 19 s (120 k-points, light settings) to 21 s (144 k-points, light settings) on 4 vCPUs (Intel Xeon), summing to 61 s.", "r²SCAN+rVV10 single point, 8 runs (spin-polarised, light settings): from 10 s (12 atoms, 144 k-points) to 39 s (24 atoms, 72 k-points) on 16 vCPUs, summing to 3.5 min.", "r²SCAN+rVV10 relaxation, 3 runs (12 atoms): from 12 s (288 k-points, 3 steps) to 24 s (147 k-points, spin-polarised, 7 steps) on 16 vCPUs (AMD EPYC), summing to 57 s.", "r²SCAN+rVV10 single point with band energies (12 atoms, 147 k-points, bands at 143 k-points): 13 s on 16 vCPUs (AMD EPYC).", "Together these used 79 vCPU-minutes."]}}